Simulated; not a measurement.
{"formula": "Nb4Mn2In5", "space_group": "P2/m", "property": "electric field gradients and quadrupole couplings", "method": {"name": "r²SCAN", "program": "dft", "known_error": "In our tests on 74 crystals, none a known magnet or with a U, 83 quadrupole couplings lay typically 10% from the measured ones, but small ones can be far off, and in four salts with nearly degenerate d orbitals Fe's Mössbauer splittings were mostly 1.6 to 3 times too large."}, "notes": ["The gradients are for atoms at rest. Vzz is the tensor's principal value of largest size. A coupling is the size of eQVzz/h, for the isotope's tabulated quadrupole moment Q (Stone, IAEA, INDC(NDS)-0833, 2021). A site's number counts its element's sites in the structure's order.", "Spin–orbit coupling is left out, which can move the gradients at and beside In. In our tests it moved some heavy elements' by next to nothing, and Bi's in Bi₂Se₃ by over half.", "The gradients are those of the magnetic state, whose order, uneven filling of the orbitals or slight distortion can give a site a gradient or an asymmetry that the structure's symmetry forbids. Where it makes a site's atoms differ, the largest is given. An NQR line leaves out the hyperfine field of that order, which would split it.", "The remaining notes are on the crystal's structure and ground state.", "r²SCAN can give a metal moments that are too large, or that the real one lacks, and can choose the wrong order."], "caution": "Some of these results are doubtful; see the notes after them.", "structure": {"cell": {"a": 7.356, "b": 3.164, "c": 8.952, "beta": 95.56}, "sites": [["Nb", "2m", 0.2967, 0, 0.5633], ["Nb", "2m", 0.3123, 0, 0.1615], ["Mn", "2n", 0.4247, 0.5, 0.3657], ["In", "1b", 0, 0.5, 0], ["In", "2n", 0.0388, 0.5, 0.3347], ["In", "2n", 0.3454, 0.5, 0.8614]], "relaxed_in": "r²SCAN", "starting_structure": "a calculated one from the Alexandria database"}, "values": {"sites": {"Nb1": {"Vzz_1e21_V_per_m2": -7.72, "asymmetry": 0.67, "isotope": "93Nb", "quadrupole_coupling_size_MHz": 59.7, "highest_NQR_line_MHz": 9.59}, "Nb2": {"Vzz_1e21_V_per_m2": -8.72, "asymmetry": 0.93, "isotope": "93Nb", "quadrupole_coupling_size_MHz": 67.4, "highest_NQR_line_MHz": 10.4}, "Mn": {"Vzz_1e21_V_per_m2": -3.88, "asymmetry": 0.56, "isotope": "55Mn", "quadrupole_coupling_size_MHz": 31.0, "highest_NQR_line_MHz": 8.82}, "In1": {"Vzz_1e21_V_per_m2": -13.7, "asymmetry": 0.79, "Vzz_axis": "at 60° to its shortest bond (to In)", "isotope": "115In", "quadrupole_coupling_size_MHz": 256, "highest_NQR_line_MHz": 40.4}, "In2": {"Vzz_1e21_V_per_m2": -10.4, "asymmetry": 0.32, "Vzz_axis": "at 16° to its shortest bond (to Mn)", "isotope": "115In", "quadrupole_coupling_size_MHz": 194, "highest_NQR_line_MHz": 32.0}, "In3": {"Vzz_1e21_V_per_m2": -9.89, "asymmetry": 0.13, "Vzz_axis": "towards a neighbouring Mn", "isotope": "115In", "quadrupole_coupling_size_MHz": 185, "highest_NQR_line_MHz": 30.7}}}, "ground_state": {"method": "r²SCAN", "program": "dft", "energy_above_hull_meV_per_atom": 107, "magnetic_order": "antiferromagnetic"}, "notes_on_the_results": {"notes": ["By Löwdin's projections, In1's p orbital along the axis of Vzz holds 0.85 electrons, and the two across it 0.66 each on average; In2's p orbital along the axis of Vzz holds 0.86 electrons, and the two across it 0.70 each on average; In3's p orbital along the axis of Vzz holds 0.83 electrons, and the two across it 0.71 each on average. These counts move charge from anions to cations, so they compare only between sites with like neighbours, and to about 0.03 electron. In our tests an imbalance of under 0.2 electron followed the gradient poorly.", "At Nb1, Nb2 and Mn, a coarser mesh of k-points may change the gradient by up to a quarter, or by 0.04 × 10²¹ V/m² where it is small.", "Where the asymmetry is near 1, Vzz's sign and axis say little."]}, "run_times": {"this_property": ["r²SCAN single point with electric field gradients, 2 runs (22 atoms, spin-polarised): 2.3 min (234 k-points) and 3.2 min (420 k-points) on 16 vCPUs (AMD EPYC).", "r²SCAN single point (22 atoms, 234 k-points, spin-polarised): 3.1 min on 16 vCPUs (AMD EPYC).", "Together these used 2.3 vCPU-hours."]}}